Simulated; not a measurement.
{"formula": "Mg6MnVO8", "space_group": "P4/mmm", "property": "orbital make-up of the electronic states", "method": {"name": "r²SCAN+U (U = 1.7 eV on Mn and 1 eV on V), with Löwdin's projections of the states", "program": "our DFT code", "known_error": "In our tests on eleven compounds of Cr to Ni, VASP's U, which acts on other orbitals than our DFT code's, gave the d states 1 to 9 points more of the valence edge, in one made the lowest empty state another band's, and moved the d states' centre up by up to 0.4 eV and the anion's p down by up to 0.6 in the five where those were compared, while another choice of orbitals often changes a share by 10 to 60% of itself."}, "notes": ["Our DFT code projects the states on free atoms' orbitals, made orthogonal by Löwdin's method, and our own script averages over energy, so counts and shares are approximate.", "A shell's centre is the mean energy of the middle 80% of its filled states, over all its element's atoms, and its marks are the means around their 10% and 90% points. Its count includes its share of the bonds, so a formally empty shell has one too.", "What a shell has below the lowest energy that is counted, as in the 2s bands of N, O and F, is left out, so its count can be short.", "Energies are from the valence-band top, and states are counted down to −12 eV. A shell may have gaps between its marks, so its centre is a mean and needn't be a level. Weight in a distant band can pull a mark far out, and the centre too.", "The U lowers the filled states of the shell that it acts on and raises the empty ones, so these figures depend on its size.", "The shares of the highest filled and the lowest empty state are means over any states that are degenerate with them. Those within 0.3 eV can differ, since a flatter band nearby can outweigh that state.", "The remaining notes are on the crystal's structure and ground state.", "In our tests on oxides, the gap in r²SCAN with a U missed measured ones by 0.5 eV on average, and was about as often too wide as too narrow.", "r²SCAN+U can choose the wrong magnetic order, or give one to a crystal that really has none."], "caution": "Some of these results are doubtful; see the notes after them.", "values": {"filled_shells": {"Mn 3d": {"electrons_per_atom": 5.2, "centre_eV": -3.5, "lower_mark_eV": -6.6, "upper_mark_eV": -1.2}, "V 3d": {"electrons_per_atom": 3.6, "centre_eV": -1.32, "lower_mark_eV": -6.1, "upper_mark_eV": -0.1}, "O 2p": {"electrons_per_atom": 5.4, "centre_eV": -5.1, "lower_mark_eV": -7.0, "upper_mark_eV": -3.6}}, "shares_within_0.3_eV_of_the_valence_band_top_percent": {"V 3d": 84, "O 2p": 12, "Mn 3d": 2, "the rest": 2}, "shares_within_0.3_eV_of_the_conduction_band_bottom_percent": {"O 2p": 3, "the rest": 96}, "shares_of_the_highest_filled_state_percent": {"V 3d": 77, "O 2p": 15, "Mn 3d": 6, "the rest": 2}, "shares_of_the_lowest_empty_state_percent": {"the rest": 99}}, "structure": {"cell": {"a": 4.258, "c": 8.52}, "sites": [["Mg", "1a", 0, 0, 0], ["Mg", "1c", 0.5, 0.5, 0], ["Mg", "4i", 0, 0.5, 0.2468], ["Mn", "1b", 0, 0, 0.5], ["V", "1d", 0.5, 0.5, 0.5], ["O", "2e", 0, 0.5, 0.5], ["O", "2f", 0, 0.5, 0], ["O", "2g", 0, 0, 0.242], ["O", "2h", 0.5, 0.5, 0.2456]], "relaxed_in": "r²SCAN+U (U = 1.7 eV on Mn and 1 eV on V)", "starting_structure": "a calculated one from the Materials Project"}, "ground_state": {"method": "r²SCAN+U", "program": "our DFT code", "energy_above_hull_meV_per_atom": 36, "magnetic_order": "antiferromagnetic", "kind_of_order_is_decided_in_this_method": false}, "notes_on_the_results": {"notes": ["The rest of the states lies in shells that aren't named, such as most elements' outer s, or in no orbital, as between the atoms. At the conduction-band bottom it is so large that the named shells are a poor description. Most metals' empty p shells aren't projected on, so their neighbours' counts and shares take in part of that weight.", "The remaining notes are on the crystal's structure and ground state.", "The lowest calculated mixture of competing phases rests on the fitted energy of Mn, with which that metal's compounds are usually off by 0.1 eV for each of its atoms, and seldom by over 0.3. Alloys and other metal-rich compounds of Mn are left out in r²SCAN+U, and one of them might lower the mixture.", "The magnetic order is undecided, since the lowest states are too close to rank with confidence.", "In rougher runs, whose k-points may differ, another magnetic order lies only 1.1 meV per Mn or V atom above the one that is given, and has a gap in r²SCAN+U that is about 0.4 eV narrower.", "In its magnetic order, a distortion strains the crystal by up to 0.4%, which is averaged out in the structure that is given."]}, "run_times": {"this_property": ["Our DFT code, r²SCAN+U single point with density of states (32 atoms, 60 k-points, 630-point k-mesh for the density of states, spin-polarised): 97 s on 16 vCPUs (AMD EPYC)."]}}